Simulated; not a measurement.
{"formula": "TiPd3", "space_group": "P6_3/mmc", "property": "relaxed structure and ground state", "method": {"name": "AM05", "program": "VASP 6.6.1", "in_general": "The crystal is relaxed with density functional theory in VASP, a plane-wave PAW code, using AM05, a GGA functional, with spin. DFT starts from a learned potential's guess (PET-MAD or PET-OMat) where that lies near the starting structure, and from the starting structure too where the guess goes far. A few collinear magnetic orders are tried wherever a moment survives, and the relaxation keeps the starting symmetry unless such an order lowers it. All this is at 0 K, for perfectly ordered crystals, without zero-point energy, spin–orbit coupling, a Hubbard U or long-range dispersion forces. VASP gives the energies, forces and stresses, and our own optimiser moves the atoms and the cell, with the stress corrected for the finite cutoff."}, "structure": {"cell": {"a": 5.463, "c": 8.923}, "sites": [["Ti", "2a", 0, 0, 0], ["Ti", "2c", "1/3", "2/3", 0.25], ["Pd", "6g", 0.5, 0, 0], ["Pd", "6h", 0.8333, 0.6666, 0.25]], "relaxed_in": "AM05", "starting_structure": "a calculated one from the Materials Project", "before_relaxation": {"space_group": "P6_3/mmc", "cell": {"a": 5.514, "c": 8.99}, "sites": [["Ti", "2a", 0, 0, 0], ["Ti", "2c", "1/3", "2/3", 0.25], ["Pd", "6g", 0.5, 0, 0], ["Pd", "6h", 0.8335, 0.667, 0.25]]}}, "values": {"volume_Å3_per_atom": 14.41, "density_g_per_cm3": 10.58, "formation_energy_eV_per_atom": -0.683, "band_gap_eV": 0.0, "magnetic_order": "none"}, "notes_on_the_results": {"notes": ["Relaxed TiPd₃: space group P6_3/mmc, 16 atoms in the primitive cell, 14.41 Å³ per atom, 10.58 g/cm³", "Neighbours: Ti1 has 12 Pd at 2.73 Å [cuboctahedron]. Ti2 has 12 Pd at 2.73 Å [anticuboctahedron]. Pd1 has 8 Pd at 2.73 Å and 4 Ti at 2.73 Å [cuboctahedron]. Pd2 has 8 Pd at 2.73 Å and 4 Ti at 2.73 Å [anticuboctahedron]. The shortest Ti–Ti distance is 3.86 Å.", "Formation energy: −0.683 eV per atom, from ω-Ti (space group P6/mmm; AM05 puts this form 16 meV per atom lower than hcp Ti) and fcc Pd (space group Fm-3m).", "Magnetism: no moments. No lower state came from starting with parallel spins.", "Band gap (AM05): none, so it is a metal. The density of states at the Fermi level, averaged over about 0.1 eV, is 0.30 per eV per atom."]}, "run_times": {"this_calculation": ["VASP, AM05 single point, 4 runs (16 atoms): from 74 s (144 k-points, light settings) to 3.7 min (144 k-points, spin-polarised, light settings) on 32 vCPUs, summing to 9.9 min.", "The learned potential PET-OMat, finite-difference Hessian to precondition DFT's relaxation, 2 runs (16 atoms): 9 to 10 s each on 4 vCPUs (AMD EPYC).", "VASP, AM05 relaxation, 2 runs (16 atoms, 4 steps): 11 min (144 k-points) and 12 min (320 k-points) on 32 vCPUs (AMD EPYC).", "VASP, AM05 single point with band energies (16 atoms, 245 k-points, bands at 64 k-points): 6.4 min on 32 vCPUs (AMD EPYC).", "Together these used 21 vCPU-hours."]}}